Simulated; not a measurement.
{"formula": "Hf6RuZn5", "space_group": "Cmmm", "property": "Mössbauer parameters", "of": {"nucleus": "99Ru"}, "method": {"name": "r²SCAN", "program": "dft", "known_error": "In our tests its isomer shifts missed 11 measured ones by 0.06 mm/s on average, of a range of 1.9."}, "notes": ["The parameters are for atoms at rest. Velocities are for the γ ray of 89.4 keV. The coupling is eQVzz, for the excited level's tabulated quadrupole moment Q of +231 mb (Stone, IAEA, INDC(NDS)-0833, 2021).", "The isomer shift is against Ru metal, from the density at the nucleus by a straight line that is fitted to the measured shifts of 11 sites. Four of those are complex ions, which we calculated in salts of our own choice. We haven't compared this nucleus's calculated couplings with measured ones.", "Spin–orbit coupling is left out, which can move the gradients at and beside Hf. In our tests it moved some heavy elements' by next to nothing, and Bi's in Bi₂Se₃ by over half."], "structure": {"cell": {"a": 4.624, "b": 13.861, "c": 6.562}, "sites": [["Hf", "4k", 0, 0, 0.2492], ["Hf", "8n", 0, 0.3353, 0.2474], ["Ru", "2b", 0.5, 0, 0], ["Zn", "2c", 0.5, 0, 0.5], ["Zn", "4i", 0, 0.1664, 0], ["Zn", "4j", 0, 0.1703, 0.5]], "relaxed_in": "r²SCAN", "starting_structure": "a calculated one from the Alexandria database"}, "values": {"sites": {"Ru": {"isomer_shift_mm_per_s": 0.14, "quadrupole_coupling_mm_per_s": 0.17, "Vzz_1e21_V_per_m2": 2.17, "asymmetry": 0.01, "Vzz_axis": "along b"}}}, "ground_state": {"method": "r²SCAN", "program": "dft", "energy_above_hull_meV_per_atom": 27, "magnetic_order": "none"}, "notes_on_the_results": {"notes": ["By Löwdin's projections, Ru's d orbitals hold 7.37 electrons, and dxy + dx²−y² − (dxz + dyz)/2 − dz² is +0.02, with z along the axis of Vzz. These counts move charge from anions to cations, so they compare only between sites with like neighbours, and to about 0.03 electron. A positive imbalance makes Vzz more positive, but uneven p orbitals, which aren't counted, often outweigh it."]}, "run_times": {"this_property": ["r²SCAN single point with electric field gradients, 2 runs (12 atoms): 10 s (432 k-points) and 25 s (900 k-points) on 16 vCPUs (AMD EPYC).", "r²SCAN single point (12 atoms, 432 k-points): 14 s on 16 vCPUs (AMD EPYC).", "Together these used 13 vCPU-minutes."]}}